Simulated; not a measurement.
{"formula": "Ca2Pd6B", "space_group": "Fm-3m", "property": "electric field gradients and quadrupole couplings", "method": {"name": "r²SCAN", "program": "our DFT code", "known_error": "In our tests on 74 crystals, 83 quadrupole couplings of various elements lay typically 10% from the measured ones, and within 25% four times in five, though small ones can be far off."}, "notes": ["The gradients are for atoms at rest. Vzz is the tensor's principal value of largest size. A coupling is the size of eQVzz/h, for the isotope's tabulated quadrupole moment Q (Stone, IAEA, INDC(NDS)-0833, 2021).", "The gradient at Pd is what is left of large parts that cancel. In our repeats of gradients over 0.3 × 10²¹ V/m² that passed our other checks, our DFT code's and VASP's sizes differed by over a quarter at 3 of 36 sites of Pd and 12 of 55 of Pt."], "values": {"sites": {"Ca": {"Vzz_1e21_V_per_m2": 0.0}, "Pd": {"Vzz_1e21_V_per_m2": -5.63, "asymmetry": 0.0, "Vzz_axis": "along ⟨100⟩ (towards a neighbouring B)", "isotope": "105Pd", "quadrupole_coupling_size_MHz": 89.8, "highest_NQR_line_MHz": 26.9}, "B": {"Vzz_1e21_V_per_m2": 0.0}}}, "structure": {"cell": {"a": 8.303}, "sites": [["Ca", "8c", 0.25, 0.25, 0.25], ["Pd", "24e", 0.2556, 0, 0], ["B", "4a", 0, 0, 0]], "relaxed_in": "r²SCAN", "starting_structure": "a calculated one from the Alexandria database"}, "ground_state": {"method": "r²SCAN", "program": "our DFT code", "energy_above_hull_meV_per_atom": 0, "magnetic_order": "none"}, "notes_on_the_results": {"notes": ["Among the atoms of Pd, Vzz lies along 3 different directions.", "By Löwdin's projections, Pd's d orbitals hold 9.34 electrons, and dxy + dx²−y² − (dxz + dyz)/2 − dz² is +0.19, with z along the axis of Vzz. These counts move charge from anions to cations, so they compare only between sites with like neighbours, and to about 0.03 electron. A positive imbalance makes Vzz more positive, but uneven p orbitals, which aren't counted, often outweigh it."]}, "run_times": {"this_property": ["Our DFT code, r²SCAN single point with electric field gradients, 2 runs (9 atoms): 11 s (11×11×11 k-mesh) and 18 s (14×14×14 k-mesh) on 4 vCPUs (AMD EPYC).", "Our DFT code, r²SCAN single point (9 atoms, 9×9×9 k-mesh): 11 s on 4 vCPUs (AMD EPYC).", "Together these used 2.7 vCPU-minutes."]}}